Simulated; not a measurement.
{"formula": "MnCoRh6", "space_group": "P4/mmm", "property": "altermagnetism and spin splitting", "method": {"name": "r²SCAN", "program": "dft", "known_error": "Its classing of a given order agreed with a second analysis for all 137 antiferromagnets in our tests, so it is as sure as the calculated order and structure."}, "notes": ["In the calculated order, spins are opposed in all of the Co–Co pairs at 3.77 Å and in all of the Mn–Mn pairs at 3.77 Å. The real crystal's pattern can be another.", "The remaining notes are on the crystal's structure and ground state.", "r²SCAN puts the magnetic metals Cr, Fe and Co too low in energy beside many of their compounds, so one that has been made can seem unstable, most of all where that element is among its competing phases.", "r²SCAN can give a metal moments that are too large, or that the real one lacks, and can choose the wrong order."], "structure": {"cell": {"a": 5.337, "c": 3.772}, "sites": [["Mn", "1a", 0, 0, 0], ["Co", "1c", 0.5, 0.5, 0], ["Rh", "2f", 0, 0.5, 0], ["Rh", "4k", 0.253, 0.253, 0.5]], "relaxed_in": "r²SCAN", "starting_structure": "a calculated one from the Alexandria database"}, "values": {"is_altermagnet": false, "largest_spin_moment_within_a_sphere_μB": 3.7}, "ground_state": {"method": "r²SCAN", "program": "dft", "energy_above_hull_meV_per_atom": 29, "magnetic_order": "antiferromagnetic"}, "notes_on_the_results": {"notes": ["It isn't an altermagnet, since a translation takes one spin's atoms to the other's, which makes the two spins' bands the same at every k-point. None of the orders that were searched is one."]}}